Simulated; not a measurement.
{"formula": "LaSe", "space_group": "Fm-3m", "property": "relaxed structure and ground state", "method": {"name": "vdW-DF3-opt2", "program": "VASP 6.6.1", "in_general": "The crystal is relaxed with density functional theory in VASP, a plane-wave PAW code, using vdW-DF3-opt2, a nonlocal van der Waals functional, with spin. DFT starts from a learned potential's guess (PET-MAD or PET-OMat) where that lies near the starting structure, and from the starting structure too where the guess goes far. A few collinear magnetic orders are tried wherever a moment survives, and the relaxation keeps the starting symmetry unless such an order lowers it. All this is at 0 K, for perfectly ordered crystals, without zero-point energy, spin–orbit coupling or a Hubbard U. VASP gives the energies, forces and stresses, and our own optimiser moves the atoms and the cell, with the stress corrected for the finite cutoff."}, "structure": {"cell": {"a": 6.061}, "sites": [["La", "4a", 0, 0, 0], ["Se", "4b", 0.5, 0.5, 0.5]], "relaxed_in": "vdW-DF3-opt2", "starting_structure": "a measured one from the Crystallography Open Database", "before_relaxation": {"space_group": "Fm-3m", "cell": {"a": 6.044}, "sites": [["La", "4a", 0, 0, 0], ["Se", "4b", 0.5, 0.5, 0.5]]}}, "values": {"volume_Å3_per_atom": 27.83, "density_g_per_cm3": 6.5, "formation_energy_eV_per_atom": -2.038, "band_gap_eV": 0.0, "magnetic_order": "none"}, "measured": ["Measured at an unlisted temperature: a = 6.044 Å (Inorganic Materials (USSR) 5, 217, 1969; COD 1539378). The relaxed volume is 0.8% larger."], "notes_on_the_results": {"notes": ["Relaxed LaSe: space group Fm-3m, 2 atoms in the primitive cell, 27.83 Å³ per atom, 6.50 g/cm³", "Neighbours: La has 6 Se at 3.03 Å [LaSe₆ octahedron]. Se has 6 La at 3.03 Å.", "Formation energy: −2.038 eV per atom, from double hcp La (space group P6_3/mmc) and trigonal Se (space group P3_121).", "Magnetism: no moments. No lower state came from starting with parallel spins.", "Band gap (vdW-DF3-opt2): none, so it is a metal. The density of states at the Fermi level, averaged over about 0.1 eV, is 0.66 per eV per atom."]}, "run_times": {"this_calculation": ["VASP, vdW-DF3-opt2 single point, 3 runs (2 atoms, light settings): from 14 s (9×9×9 k-mesh) to 21 s (9×9×9 k-mesh, spin-polarised) on 16 vCPUs (Intel Xeon), summing to 53 s.", "The learned potential PET-OMat, finite-difference Hessian to precondition DFT's relaxation, 2 runs (2 atoms): 10 to 11 s each on 4 vCPUs (AMD EPYC).", "VASP, vdW-DF3-opt2 relaxation, 2 runs (2 atoms, 3 steps): 34 s (9×9×9 k-mesh) and 72 s (2,000 k-points) on 16 vCPUs (Intel Xeon).", "VASP, vdW-DF3-opt2 single point with band energies (2 atoms, 9×9×9 k-mesh, bands at 72 k-points): 37 s on 16 vCPUs (AMD EPYC).", "Together these used 54 vCPU-minutes."]}}